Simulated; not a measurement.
{"formula": "Nb5Ge3", "space_group": "I4/mcm", "property": "dilute substitutional solute", "of": {"solute": "Y"}, "method": {"name": "r²SCAN supercell, relaxed in a fixed cell and corrected for its strain", "program": "dft", "known_error": "In pure non-magnetic metals, plain r²SCAN missed 22 measured heats of solution by 0.13 eV on average and up to 0.5, 32 changes of volume by 0.6 Å³ and up to 3.8, with transition metals' the worst, and 18 bindings with a vacancy by 0.07 eV and up to 0.2, and all three heats at saturation were 0.3 to 0.7 eV too high; no compound was checked."}, "notes": ["One atom of Y took the place of one of Nb or Ge in a supercell of 48 atoms that repeats every 10.2 Å, and the atoms were relaxed in the fixed cell. Each of four unlike sites was calculated.", "An element's sites are numbered in the order in which the structure lists them."], "caution": "The crystal's structure or ground state is in some doubt; see the notes after the results.", "values": {"replaces": "Nb", "site": ["Nb", "16k", 0.0758, 0.2222, 0], "heat_of_solution_from_its_element_eV": -0.29, "chemical_potential_of_the_replaced_atom_for_that_heat_from_its_element_eV": -0.75, "heat_of_solution_at_saturation_eV": 1.48, "change_of_volume_Å3_per_solute_atom": 9.4}, "structure": {"cell": {"a": 10.188, "c": 5.138}, "sites": [["Nb", "4b", 0, 0.5, 0.25], ["Nb", "16k", 0.0758, 0.2222, 0], ["Ge", "4a", 0, 0, 0.25], ["Ge", "8h", 0.1654, 0.6654, 0]], "relaxed_in": "r²SCAN", "starting_structure": "a calculated one from the Materials Project"}, "ground_state": {"method": "r²SCAN", "program": "dft", "energy_above_hull_meV_per_atom": 13, "magnetic_order": "none"}, "notes_on_the_results": {"notes": ["Its heat of solution on Nb2 is −0.29 eV, counted from hcp Y (space group P6_3/mmc, ferromagnetic in r²SCAN, unlike the real metal; the moments lower that metal by about 40 meV per Y atom), so dissolving it gives off heat. That is for the growth of the host that favours the solute most, with a chemical potential, counted from the element at 0 K, of −0.75 eV for Nb, in equilibrium with solid Nb₁₀Ge₇ from the Materials Project. The heat would be 0.98 eV on Nb1, 3.10 eV on Ge2 and 4.01 eV on Ge1, in the growth that favours each. So those differences needn't be site preferences. The Y prefers the site of Nb2 to that of Ge2 by 4.20 eV where the host is grown poorest in Nb, and the site of Nb2 to that of Ge2 by 2.90 eV where it is poorest in Ge. At saturation the heat on Nb2 is 1.48 eV, with chemical potentials, counted from the elements at 0 K, of −1.27 eV for Y and −0.26 eV for Nb, in equilibrium with solid Nb₂Ge from Alexandria and solid Y₂Nb₃Ge₄ from the Materials Project. That heat depends on how stable solid Nb₂Ge really is, for which only a predicted structure was used. The higher the heat at saturation, the less dissolves.", "With the Y on Nb2, relaxing moves the nearest atoms: 6 Ge by up to 0.13 Å outwards; 5 Nb by 0.09 Å outwards on average. The Y ends 0.09 Å off the site, and as nearest neighbours has 6 Ge at 2.75 to 2.99 Å and 5 Nb at 2.97 to 3.25 Å. By the cell's stress and the host's bulk modulus, each atom of Y would swell the crystal by 9.4 Å³, or 56% of a mean atom's volume. For the fixed cell's strain, 0.04 eV has been taken off its energy there. This state has no moments, and no run started with one on the solute.", "On Nb1 the Y would change the volume by +7.9 Å³, and has 2 Nb at 2.61 Å and 4 Ge at 2.77 Å. On Ge2 it would change the volume by +12.3 Å³, and has 10 Nb at 2.71 to 3.07 Å. On Ge1 it would change the volume by +13.4 Å³, and has 2 Ge at 2.64 Å and 8 Nb at 2.83 Å.", "No site between the atoms was calculated. Each cell was relaxed again after the Y had been pushed 0.3 Å off its place, so that no symmetry could hold it. That gained no more than 0.02 eV. A lower form may still have been missed. Zero-point motion and the entropy of vibrations are left out.", "The remaining notes are on the crystal's structure and ground state.", "The crystal lies 13 meV per atom above another structure of this formula, one from Alexandria in space group I4/mcm too but with its atoms arranged differently."]}, "run_times": {"this_property": ["Choice of a supercell: 3 s on 16 vCPUs (AMD EPYC).", "r²SCAN single point, 11 runs: from 34 s (48 atoms, 3×3×3 k-mesh, spin-polarised) to 2.5 min (48 atoms, 200 k-points) on 16 vCPUs (AMD EPYC), summing to 13 min.", "r²SCAN relaxation in a fixed cell, 12 runs (48 atoms, 3×3×3 k-mesh): from 23 s (3 steps) to 74 s (6 steps) on 16 vCPUs (AMD EPYC), summing to 9.3 min.", "Together these used 5.9 vCPU-hours.", "Its runs, timed or not, include those on the perfect crystal, but not any shared ones behind its elements' energies and its competing phases."]}}